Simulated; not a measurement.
{"series": "Ions by the loss of Cl from CHₙClI, in the gas", "what_changes": "the number of H ligands, n", "about": "These values are gathered from the members' own records, and the series may have further members that aren't given here. A pair of members is compared in the methods that have both. The methods disagree on it if two put it in opposite orders, each by more than any stated margin, and it's otherwise too close to tell if one is within that margin. Signs are counted likewise. A percentage is null where the mean size is within the margin. Agreement between methods doesn't show that they're right.", "quantities": [{"quantity": "the threshold at 0 K of dissociative attachment, with the electron on what is lost, in eV", "methods_and_checks": ["A threshold is the least energy that an electron has to bring for the parts at rest, with no barrier or resonance calculated, and a negative one means that the step gives out energy. Single points in PySCF, in a triple-zeta basis with diffuse functions (quadruple zeta for CCSD(T)), on ωB97X-D3(BJ) structures, with a shared spin–orbit shift and, unless the value is vertical, zero-point energy. A member may never have been made. Each ion has the lowest form that any start reached. Other isomers weren't searched for, and may lie lower. Thresholds of attachment aren't checked against measurements."], "members": [{"member": "e⁻ + CClI → CI + Cl⁻", "ωB97M-V": -0.13, "PBE0-D3(BJ)": -0.07, "r²SCAN-D4": -0.13, "B2GP-PLYP-D3(BJ)": -0.19, "CCSD(T)": -0.2}, {"member": "e⁻ + CHClI → CHI + Cl⁻", "note": "The methods disagree on the spin of CHI: the triplet is lower in PBE0-D3(BJ) and r²SCAN-D4, by up to 0.25 eV. The relaxed CHI is taken as the singlet in every method. In the reference determinant of CCSD(T), CHI is a mixture of spins (⟨S²⟩ is 0.48, against 0.00 for a pure singlet), which makes CCSD(T) less sure.", "ωB97M-V": 0.15, "PBE0-D3(BJ)": 0.46, "r²SCAN-D4": 0.42, "B2GP-PLYP-D3(BJ)": 0.22, "CCSD(T)": 0.1}, {"member": "e⁻ + CH2ClI → CH2I + Cl⁻", "ωB97M-V": -0.2, "PBE0-D3(BJ)": -0.19, "r²SCAN-D4": -0.37, "B2GP-PLYP-D3(BJ)": -0.23, "CCSD(T)": -0.21}], "agreement": {"margin": 0.05, "all methods": {"on_each_member's_sign": {"agree": 3, "disagree": 0}, "on_each_pair's_order": {"agree": 2, "disagree": 0, "too_close_to_tell": 1}}, "PBE0-D3(BJ) against ωB97M-V": {"on_each_member's_sign": {"agree": 3, "disagree": 0}, "on_each_pair's_order": {"agree": 3, "disagree": 0}, "mean_difference": 0.127, "mean_absolute_difference_as_percent_of_the_mean_size": 79.2, "mean_absolute_difference_in_changes_between_members_as_percent_of_their_mean_size": 85.7}, "r²SCAN-D4 against ωB97M-V": {"on_each_member's_sign": {"agree": 3, "disagree": 0}, "on_each_pair's_order": {"agree": 3, "disagree": 0}, "mean_difference": 0.0333, "mean_absolute_difference_as_percent_of_the_mean_size": 91.7, "mean_absolute_difference_in_changes_between_members_as_percent_of_their_mean_size": 125.7}, "B2GP-PLYP-D3(BJ) against ωB97M-V": {"on_each_member's_sign": {"agree": 3, "disagree": 0}, "on_each_pair's_order": {"agree": 2, "disagree": 0, "too_close_to_tell": 1}, "mean_difference": -0.00667, "mean_absolute_difference_as_percent_of_the_mean_size": 33.3, "mean_absolute_difference_in_changes_between_members_as_percent_of_their_mean_size": 37.1}, "CCSD(T) against ωB97M-V": {"on_each_member's_sign": {"agree": 3, "disagree": 0}, "on_each_pair's_order": {"agree": 2, "disagree": 0, "too_close_to_tell": 1}, "mean_difference": -0.0433, "mean_absolute_difference_as_percent_of_the_mean_size": 27.1, "mean_absolute_difference_in_changes_between_members_as_percent_of_their_mean_size": 17.1}}}, {"quantity": "the threshold at 0 K of dissociative ionisation, in eV", "methods_and_checks": ["A threshold is the least energy that an electron has to bring for the parts at rest, with no barrier or resonance calculated, and a negative one means that the step gives out energy. Single points in PySCF, in a triple-zeta basis with diffuse functions (quadruple zeta for CCSD(T)), on ωB97X-D3(BJ) structures, with a shared spin–orbit shift and, unless the value is vertical, zero-point energy. A member may never have been made. Each ion has the lowest form that any start reached. Other isomers weren't searched for, and may lie lower. The check that follows covers only the members that are marked as within it. On 16 measured thresholds of dissociative ionisation (of halomethanes, three hydrides and three carbonyls), ωB97M-V is off by a mean of 0.25 eV (2.1%), which passes the limit of 3% that was set beforehand, as do its trends."], "members": [{"member": "e⁻ + CClI → CI⁺ + Cl + 2 e⁻", "note": "It's within the check.", "ωB97M-V": 12.01, "PBE0-D3(BJ)": 12.17, "r²SCAN-D4": 12.16, "B2GP-PLYP-D3(BJ)": 11.79, "CCSD(T)": 11.71}, {"member": "e⁻ + CHClI → CHI⁺ + Cl + 2 e⁻", "ωB97M-V": 12.37, "PBE0-D3(BJ)": 12.45, "r²SCAN-D4": 12.39, "B2GP-PLYP-D3(BJ)": 12.19, "CCSD(T)": 12.14}, {"member": "e⁻ + CH2ClI → CH2I⁺ + Cl + 2 e⁻", "note": "It's within the check.", "ωB97M-V": 11.74, "PBE0-D3(BJ)": 11.79, "r²SCAN-D4": 11.73, "B2GP-PLYP-D3(BJ)": 11.58, "CCSD(T)": 11.57}], "agreement": {"margin": 0.05, "all methods": {"on_each_member's_sign": {"agree": 3, "disagree": 0}, "on_each_pair's_order": {"agree": 3, "disagree": 0}}, "PBE0-D3(BJ) against ωB97M-V": {"on_each_member's_sign": {"agree": 3, "disagree": 0}, "on_each_pair's_order": {"agree": 3, "disagree": 0}, "mean_difference": 0.0967, "mean_absolute_difference_as_percent_of_the_mean_size": 0.8, "mean_absolute_difference_in_changes_between_members_as_percent_of_their_mean_size": 17.5}, "r²SCAN-D4 against ωB97M-V": {"on_each_member's_sign": {"agree": 3, "disagree": 0}, "on_each_pair's_order": {"agree": 3, "disagree": 0}, "mean_difference": 0.0533, "mean_absolute_difference_as_percent_of_the_mean_size": 0.5, "mean_absolute_difference_in_changes_between_members_as_percent_of_their_mean_size": 25.4}, "B2GP-PLYP-D3(BJ) against ωB97M-V": {"on_each_member's_sign": {"agree": 3, "disagree": 0}, "on_each_pair's_order": {"agree": 3, "disagree": 0}, "mean_difference": -0.187, "mean_absolute_difference_as_percent_of_the_mean_size": 1.6, "mean_absolute_difference_in_changes_between_members_as_percent_of_their_mean_size": 9.5}, "CCSD(T) against ωB97M-V": {"on_each_member's_sign": {"agree": 3, "disagree": 0}, "on_each_pair's_order": {"agree": 3, "disagree": 0}, "mean_difference": -0.233, "mean_absolute_difference_as_percent_of_the_mean_size": 1.9, "mean_absolute_difference_in_changes_between_members_as_percent_of_their_mean_size": 20.6}}}, {"quantity": "the threshold at 0 K of dissociative attachment, with the electron on what remains, in eV", "methods_and_checks": ["A threshold is the least energy that an electron has to bring for the parts at rest, with no barrier or resonance calculated, and a negative one means that the step gives out energy. Single points in PySCF, in a triple-zeta basis with diffuse functions (quadruple zeta for CCSD(T)), on ωB97X-D3(BJ) structures, with a shared spin–orbit shift and, unless the value is vertical, zero-point energy. A member may never have been made. Each ion has the lowest form that any start reached. Other isomers weren't searched for, and may lie lower. Thresholds of attachment aren't checked against measurements."], "members": [{"member": "e⁻ + CClI → CI⁻ + Cl", "ωB97M-V": 1.7, "PBE0-D3(BJ)": 1.64, "r²SCAN-D4": 1.57, "B2GP-PLYP-D3(BJ)": 1.61, "CCSD(T)": 1.63}, {"member": "e⁻ + CHClI → CHI⁻ + Cl", "ωB97M-V": 2.04, "PBE0-D3(BJ)": 2.14, "r²SCAN-D4": 2.05, "B2GP-PLYP-D3(BJ)": 2.01, "CCSD(T)": 1.92}, {"member": "e⁻ + CH2ClI → CH2I⁻ + Cl", "ωB97M-V": 2.27, "PBE0-D3(BJ)": 2.35, "r²SCAN-D4": 2.26, "B2GP-PLYP-D3(BJ)": 2.26, "CCSD(T)": 2.19}], "agreement": {"margin": 0.05, "all methods": {"on_each_member's_sign": {"agree": 3, "disagree": 0}, "on_each_pair's_order": {"agree": 3, "disagree": 0}}, "PBE0-D3(BJ) against ωB97M-V": {"on_each_member's_sign": {"agree": 3, "disagree": 0}, "on_each_pair's_order": {"agree": 3, "disagree": 0}, "mean_difference": 0.04, "mean_absolute_difference_as_percent_of_the_mean_size": 4.0, "mean_absolute_difference_in_changes_between_members_as_percent_of_their_mean_size": 28.1}, "r²SCAN-D4 against ωB97M-V": {"on_each_member's_sign": {"agree": 3, "disagree": 0}, "on_each_pair's_order": {"agree": 3, "disagree": 0}, "mean_difference": -0.0433, "mean_absolute_difference_as_percent_of_the_mean_size": 2.5, "mean_absolute_difference_in_changes_between_members_as_percent_of_their_mean_size": 24.6}, "B2GP-PLYP-D3(BJ) against ωB97M-V": {"on_each_member's_sign": {"agree": 3, "disagree": 0}, "on_each_pair's_order": {"agree": 3, "disagree": 0}, "mean_difference": -0.0433, "mean_absolute_difference_as_percent_of_the_mean_size": 2.2, "mean_absolute_difference_in_changes_between_members_as_percent_of_their_mean_size": 14.0}, "CCSD(T) against ωB97M-V": {"on_each_member's_sign": {"agree": 3, "disagree": 0}, "on_each_pair's_order": {"agree": 3, "disagree": 0}, "mean_difference": -0.09, "mean_absolute_difference_as_percent_of_the_mean_size": 4.5, "mean_absolute_difference_in_changes_between_members_as_percent_of_their_mean_size": 8.8}}}]}